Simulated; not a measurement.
{"formula": "Y6PdSb2", "space_group": "P-62m", "property": "relaxed structure and formation energy", "method": {"name": "r²SCAN+rVV10", "program": "dft", "known_error": "On compounds with a large volume per atom in our tests, it missed measured formation enthalpies by 0.06 eV per atom and volumes by 1.7% on average. Its competing phases and elements may have used any of our builds. Put on one zero, their energies agreed within 0.13 meV per atom in nine of ten, but about one magnetic run in fifty ended in another state."}, "notes": ["A learned potential took the relaxation's first steps, and DFT finished it. No distortion of lower symmetry was looked for, except any that an order of spins or orbitals brings, so the crystal may be unstable against one.", "The values with spin–orbit coupling rest on a further run, with no atom moved and the spins started along c. All the others leave it out.", "The hull is built from a list of measured and predicted phases of these elements, in the same method. Most of those were relaxed by a learned potential and then loosely by DFT, which in a few left the potential's cell as it was.", "In our tests the cohesive energies of 22 transition metals missed by 0.4 eV per atom on average, and a compound carries its elements' errors in proportion.", "The states at the Fermi level are averaged over about 0.1 eV.", "A label such as Y1 counts that element's sites, in the structure's order.", "Our list of phases has no other structure of this formula, so none was compared.", "r²SCAN+rVV10 can give a metal moments that are too large, or that the real one lacks, and can choose the wrong order."], "structure": {"cell": {"a": 8.314, "c": 4.117}, "sites": [["Y", "3f", 0.4068, 0, 0], ["Y", "3g", 0.7558, 0, 0.5], ["Pd", "1a", 0, 0, 0], ["Sb", "2d", "1/3", "2/3", 0.5]], "relaxed_in": "r²SCAN+rVV10", "before_relaxation": {"source": "a calculated one from the Alexandria database", "space_group": "P-62m", "cell": {"a": 8.367, "c": 4.112}, "sites": [["Y", "3f", 0.4031, 0, 0], ["Y", "3g", 0.7531, 0, 0.5], ["Pd", "1a", 0, 0, 0], ["Sb", "2d", "1/3", "2/3", 0.5]]}}, "values": {"formation_energy_eV_per_atom": -0.869, "energy_above_hull_meV_per_atom": 0, "cohesive_energy_eV_per_atom": 4.88, "band_gap_eV": 0.0, "states_at_fermi_level_per_eV_per_atom": 0.62, "unenhanced_sommerfeld_coefficient_mJ_per_K2_per_mol_of_atoms": 1.46, "density_g_per_cm3": 5.95, "volume_Å3_per_atom": 27.38, "magnetic_order": "ferromagnetic", "kind_of_order_is_decided_in_this_method": true, "net_moment_μB_per_formula_unit": 4.44, "formation_energy_with_spin_orbit_eV_per_atom": -0.868, "band_gap_with_spin_orbit_eV": 0.0, "states_at_fermi_level_with_spin_orbit_per_eV_per_atom": 0.61, "dimensions_of_bonding": 3, "is_polar": false, "nearest_neighbours_Å": {"Y–Pd": 2.89, "Y–Sb": 3.21}, "neighbours": {"Y1": "4 Sb at 3.26 Å, 1 Pd at 3.38 Å and 6 Y (2 at 3.56 and 4 at 3.60 Å)", "Y2": "2 Pd at 2.89 Å (91° apart), 2 Sb at 3.21 Å and 8 Y (2 at 3.52, 2 at 3.56 and 4 at 3.60 Å)", "Pd": "9 Y (6 at 2.89 and 3 at 3.38 Å)", "Sb": "9 Y (3 at 3.21 and 6 at 3.26 Å)"}, "lowest_mixture_of_other_formulas": [{"formula": "Y5Sb3", "space_group": "P6_3/mcm", "share_of_atoms": 0.444, "formation_energy_eV_per_atom": -1.117, "structure_is_from": "the Materials Project"}, {"formula": "Y3Pd", "space_group": "Pnma", "share_of_atoms": 0.333, "formation_energy_eV_per_atom": -0.468, "structure_is_from": "the Materials Project"}, {"formula": "Y5PdSb2", "space_group": "Pnma", "share_of_atoms": 0.222, "formation_energy_eV_per_atom": -0.974, "structure_is_by_analogy": true}], "energy_above_that_mixture_meV_per_atom": 0}, "notes_on_the_results": {"notes": ["The formation energy is relative to hcp Y (ferromagnetic in r²SCAN+rVV10, unlike the real metal; the moments lower that metal by about 40 meV per Y atom), fcc Pd (ferromagnetic in r²SCAN+rVV10, unlike the real metal; the moments lower that metal by about 10 meV per Pd atom) and rhombohedral Sb."]}, "run_times": {"relaxation_and_ground_state": ["The learned potential PET-MAD, first guess at the structure, which DFT may not use (9 atoms): 18 s on 4 vCPUs (AMD EPYC).", "r²SCAN+rVV10 single point, 4 runs (9 atoms): from 16 s (250 k-points, light settings) to 40 s (250 k-points, spin-polarised, light settings) on 4 vCPUs (AMD EPYC), summing to 1.8 min.", "r²SCAN+rVV10 single point, 6 runs (spin-polarised): from 14 s (9 atoms, 360 k-points, light settings) to 1.7 min (18 atoms, 216 k-points) on 16 vCPUs (AMD EPYC), summing to 5.3 min.", "r²SCAN+rVV10 relaxation, 2 runs (spin-polarised, 4 steps): 19 s (9 atoms, 225 k-points) and 42 s (18 atoms, 84 k-points) on 16 vCPUs (AMD EPYC).", "r²SCAN+rVV10 single point, 2 runs (spin-polarised, light settings): 2.9 min (9 atoms, 250 k-points) and 3.1 min (18 atoms, 5×5×5 k-mesh) on 16 vCPUs (AMD EPYC).", "r²SCAN+rVV10 single point with band energies (9 atoms, 432 k-points, bands at 98 k-points, spin-polarised): 31 s on 16 vCPUs (AMD EPYC).", "r²SCAN+rVV10 single point with density of states (9 atoms, 112 k-points, 896-point k-mesh for the density of states, spin-polarised): 18 s on 16 vCPUs (AMD EPYC).", "r²SCAN+rVV10+SOC single point with density of states (9 atoms, 112 k-points, 896-point k-mesh for the density of states): 42 s on 16 vCPUs (AMD EPYC).", "Together these used 3.8 vCPU-hours."]}}